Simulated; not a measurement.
{"material": "amorphous Si₀.₇Y₀.₃O₁.₈₅ on InAlAs₂", "family": "amorphous insulators on silicon, germanium and other cubic channels", "design": {"channel": "InAlAs2", "host": "Si", "guest": "Y", "share": 0.3, "nitrogen": 0}, "what": "one periodic stack of amorphous Si₀.₇Y₀.₃O₁.₈₅ and InAlAs₂(001), with two interfaces", "formula": "Al24In24Y16As40O110Si37", "method": "A stack is periodic, with two abrupt interfaces on InAlAs₂(001), and has no native oxide, interlayer, hydrogen or fixed charge. Both of the channel's faces end in Al and In. The insulator has just enough extra anions to take the electrons of the faces' cut bonds. The channel is an unstrained, ordered cell of eight atoms, and not a random alloy. The insulator was melted and quenched between the faces by the learned potential PET-MAD, with every mass set to 25 u, under restraints that keep the channel whole, its back bonds free of anions, the anions apart and the film unpolarised. Then r²SCAN relaxed it for up to about eight steps at one k-point, with the channel's inner planes held, and lined up the two sides by the potentials at their atoms. The insulator's edges are medians over 6 cells of the glass alone, which PET-MAD quenched and r²SCAN relaxed. They are from PBE0 with 1/ε∞ of exact exchange, in one snapshot of PET-MAD's zero-point and 300 K vibrations. The channel's edges are HSE06's at r²SCAN's lattice, with the valence edge raised as spin–orbit coupling raises r²SCAN's. The code is our DFT code, but for the channel's lattice and spin–orbit shift and the glass's ε∞, which are VASP's.", "check_against_measurements": {"summary": "This method failed its check, against internal photoemission from one group on 12 channels and photoemission from seven groups on silicon. Between channels, a change in the insulator's conduction edge over the channel's valence edge was 0.68 eV off (root mean square), where 0.5 was allowed and predicting no change gives 0.70. A change of insulator was 0.69 eV off for electrons, against 0.64, and 0.87 for holes, against 0.92. Without silica, both were about twice as far off as predicting no change. Against internal photoemission, the conduction edges of insulators other than silica lay 0.5 eV too low on silicon, on average, and 0.5 eV too high on germanium. Barriers for holes were 0.7 eV too high on average, and Al₂O₃'s and HfO₂'s on silicon 0.9 to 2.3 eV too high. Nine of the alloy channels weren't compared, SiGe among them. The channel's gap, which the barrier for electrons subtracts, is unchecked, as are the density, the permittivity and the bonds.", "properties": {}}, "caveats": ["The potential feels no long-range field, and it sets where the ions near the interface end up, and so the interface's dipole. Melting eight pairs again in r²SCAN moved their mean barriers by up to 0.7 eV, and the standard errors leave that out.", "A stack has a gap if r²SCAN gives it over 0.3 eV at its one k-point. The others are averaged in, and the mean is unsound if they are the majority.", "By our own rule, a cell is partly crystallised if its cations' strongest Bragg peak is over half a perfect crystal's. Glassy ones have 0.15 to 0.4 of it, and some lie between.", "The hybrid's gaps of these glasses can miss those of real films by about 2 eV either way. Silica's is 9.9 eV against a measured 8.9 (Afanas'ev and Stesmans, 2000)."], "this_stack": {"electron_barrier_ev": 2.936, "hole_barrier_ev": 3.516, "r2scan_gap_at_one_k_point_ev": 1.672}, "mean_of_all_stacks": {"electron_barrier_ev": 2.525, "hole_barrier_ev": 3.926, "percent_with_a_gap": 100.0}, "partly_crystallised": false, "strongest_bragg_peak_of_the_cations": 0.156, "mean_atom_of_the_channel_faces": {"bonds_to_insulator_anions": 2.125, "bonds_to_insulator_cations": 0.062, "bonds_along_the_face": 0.0, "share_with_under_four_bonds": 0.125}, "largest_force_left_ev_angstrom": 0.211, "quench_ps": 13.8, "structure_from_learned_potential": {"lattice_angstrom": [[11.771, 0.0, 0.0], [0.0, 11.771, 0.0], [0.0, 0.0, 33.405]], "sites_fractional": [["Al", 0.9933, 0.0238, 0.4571], ["In", 0.2232, 0.2301, 0.4346], ["Al", 0.9798, 0.4982, 0.4448], ["In", 0.2543, 0.7449, 0.4263], ["Al", 0.5216, 0.0665, 0.4568], ["In", 0.7686, 0.2418, 0.433], ["Al", 0.4807, 0.4859, 0.4404], ["In", 0.7716, 0.787, 0.4205], ["As", 0.1042, 0.3839, 0.3986], ["As", 0.3885, 0.1215, 0.3978], ["As", 0.1069, 0.8831, 0.3987], ["As", 0.4027, 0.6218, 0.3919], ["As", 0.617, 0.3739, 0.3987], ["As", 0.9072, 0.1216, 0.3916], ["As", 0.5963, 0.8883, 0.3963], ["As", 0.8926, 0.6242, 0.3943], ["Al", 0.0036, 0.2561, 0.3505], ["In", 0.2508, 0.9984, 0.3533], ["Al", 0.0085, 0.7549, 0.3514], ["In", 0.2493, 0.4989, 0.3528], ["Al", 0.4982, 0.2483, 0.3535], ["In", 0.7501, 0.0036, 0.3528], ["Al", 0.5086, 0.7554, 0.3502], ["In", 0.748, 0.499, 0.3524], ["As", 0.1142, 0.125, 0.3083], ["As", 0.3858, 0.375, 0.3083], ["As", 0.1142, 0.625, 0.3083], ["As", 0.3858, 0.875, 0.3083], ["As", 0.6142, 0.125, 0.3083], ["As", 0.8858, 0.375, 0.3083], ["As", 0.6142, 0.625, 0.3083], ["As", 0.8858, 0.875, 0.3083], ["Al", 0.0, 0.0, 0.2643], ["In", 0.25, 0.25, 0.2643], ["Al", 0.0, 0.5, 0.2643], ["In", 0.25, 0.75, 0.2643], ["Al", 0.5, 0.0, 0.2643], ["In", 0.75, 0.25, 0.2643], ["Al", 0.5, 0.5, 0.2643], ["In", 0.75, 0.75, 0.2643], ["As", 0.1142, 0.375, 0.2202], ["As", 0.3858, 0.125, 0.2202], ["As", 0.1142, 0.875, 0.2202], ["As", 0.3858, 0.625, 0.2202], ["As", 0.6142, 0.375, 0.2202], ["As", 0.8858, 0.125, 0.2202], ["As", 0.6142, 0.875, 0.2202], ["As", 0.8858, 0.625, 0.2202], ["Al", 0.0, 0.25, 0.1762], ["In", 0.25, 0.0, 0.1762], ["Al", 0.0, 0.75, 0.1762], ["In", 0.25, 0.5, 0.1762], ["Al", 0.5, 0.25, 0.1762], ["In", 0.75, 0.0, 0.1762], ["Al", 0.5, 0.75, 0.1762], ["In", 0.75, 0.5, 0.1762], ["As", 0.1142, 0.125, 0.1321], ["As", 0.3858, 0.375, 0.1321], ["As", 0.1142, 0.625, 0.1321], ["As", 0.3858, 0.875, 0.1321], ["As", 0.6142, 0.125, 0.1321], ["As", 0.8858, 0.375, 0.1321], ["As", 0.6142, 0.625, 0.1321], ["As", 0.8858, 0.875, 0.1321], ["Al", 0.991, 0.0107, 0.0874], ["In", 0.2509, 0.2532, 0.0875], ["Al", 0.9993, 0.505, 0.0885], ["In", 0.2365, 0.757, 0.0871], ["Al", 0.5035, 0.002, 0.0894], ["In", 0.7406, 0.2571, 0.0825], ["Al", 0.5025, 0.5018, 0.087], ["In", 0.7422, 0.7525, 0.0857], ["As", 0.125, 0.3945, 0.0442], ["As", 0.4024, 0.1352, 0.0463], ["As", 0.0932, 0.8848, 0.0422], ["As", 0.3827, 0.6341, 0.0478], ["As", 0.614, 0.3946, 0.0368], ["As", 0.8902, 0.1353, 0.0374], ["As", 0.6076, 0.8849, 0.0412], ["As", 0.8826, 0.6215, 0.043], ["Al", 0.0176, 0.2807, 0.9971], ["In", 0.2654, 0.9968, 0.0126], ["Al", 0.9582, 0.7661, 0.9971], ["In", 0.2788, 0.4988, 0.9967], ["Al", 0.478, 0.2783, 0.9936], ["In", 0.7592, 0.9891, 0.996], ["Al", 0.4569, 0.7826, 0.0012], ["In", 0.8001, 0.4942, 0.9844], ["O", 0.5459, 0.9157, 0.5588], ["O", 0.526, 0.8616, 0.7613], ["O", 0.3293, 0.8401, 0.6507], ["O", 0.5224, 0.698, 0.967], ["O", 0.369, 0.2522, 0.6494], ["O", 0.2622, 0.6487, 0.477], ["Y", 0.4416, 0.2358, 0.7894], ["Si", 0.4349, 0.9066, 0.5289], ["O", 0.7516, 0.0161, 0.86], ["O", 0.2708, 0.2524, 0.8244], ["O", 0.9146, 0.7904, 0.5342], ["Si", 0.6472, 0.7909, 0.6808], ["O", 0.3257, 0.6713, 0.725], ["O", 0.0078, 0.7501, 0.6974], ["O", 0.8518, 0.9218, 0.4506], ["O", 0.6046, 0.388, 0.8793], ["O", 0.1187, 0.5662, 0.7031], ["O", 0.0014, 0.1316, 0.7079], ["Si", 0.4856, 0.7669, 0.7935], ["O", 0.2615, 0.4381, 0.6756], ["O", 0.9098, 0.1163, 0.9058], ["Si", 0.6801, 0.8922, 0.5552], ["O", 0.1146, 0.1137, 0.4611], ["O", 0.3574, 0.0483, 0.6834], ["O", 0.1403, 0.7287, 0.761], ["O", 0.0533, 0.727, 0.9607], ["O", 0.6859, 0.7866, 0.9032], ["Si", 0.6737, 0.2925, 0.8544], ["O", 0.7465, 0.3929, 0.9369], ["O", 0.8652, 0.6483, 0.5946], ["Si", 0.5539, 0.7806, 0.8849], ["O", 0.4593, 0.4217, 0.7781], ["O", 0.8793, 0.4153, 0.4709], ["O", 0.85, 0.7612, 0.7861], ["O", 0.5444, 0.489, 0.9454], ["O", 0.0202, 0.445, 0.6081], ["O", 0.5967, 0.2385, 0.8222], ["O", 0.4959, 0.6545, 0.8927], ["O", 0.7186, 0.9509, 0.5138], ["Si", 0.874, 0.6261, 0.7927], ["Si", 0.267, 0.7751, 0.749], ["Y", 0.9967, 0.6248, 0.64], ["Y", 0.3258, 0.6421, 0.6582], ["O", 0.5356, 0.5362, 0.4863], ["O", 0.7604, 0.5566, 0.7894], ["O", 0.0807, 0.2034, 0.8559], ["O", 0.8097, 0.6256, 0.9414], ["Si", 0.3506, 0.3851, 0.6418], ["O", 0.3845, 0.3803, 0.4541], ["Si", 0.6114, 0.3805, 0.9281], ["Y", 0.3371, 0.5474, 0.7841], ["Si", 0.0475, 0.7556, 0.9137], ["O", 0.2617, 0.2544, 0.904], ["O", 0.576, 0.6837, 0.6656], ["Si", 0.1541, 0.6219, 0.5052], ["Si", 0.8283, 0.692, 0.5519], ["O", 0.4988, 0.1965, 0.4796], ["O", 0.073, 0.34, 0.7035], ["O", 0.718, 0.3331, 0.7592], ["O", 0.7168, 0.0317, 0.9393], ["Y", 0.6161, 0.5374, 0.6303], ["O", 0.5549, 0.2707, 0.9496], ["O", 0.5731, 0.9074, 0.6768], ["O", 0.893, 0.5279, 0.6802], ["O", 0.8018, 0.3276, 0.8341], ["O", 0.417, 0.2249, 0.7266], ["O", 0.3273, 0.9729, 0.5493], ["Si", 0.2512, 0.2199, 0.9512], ["O", 0.2312, 0.0522, 0.8697], ["Y", 0.3098, 0.93, 0.917], ["O", 0.0464, 0.5827, 0.4794], ["O", 0.6751, 0.081, 0.4534], ["O", 0.8177, 0.585, 0.5198], ["Si", 0.4084, 0.2912, 0.4912], ["Si", 0.0582, 0.5574, 0.8547], ["O", 0.8352, 0.8289, 0.9719], ["Si", 0.4703, 0.6029, 0.9375], ["O", 0.3777, 0.6687, 0.5973], ["O", 0.3412, 0.7802, 0.7912], ["O", 0.9385, 0.37, 0.9671], ["O", 0.4723, 0.8787, 0.9015], ["O", 0.6271, 0.0495, 0.7322], ["O", 0.9375, 0.9788, 0.8194], ["O", 0.126, 0.8664, 0.9028], ["O", 0.8631, 0.9291, 0.7322], ["O", 0.4672, 0.3658, 0.5272], ["O", 0.0185, 0.4283, 0.8672], ["O", 0.2406, 0.8904, 0.7223], ["O", 0.8794, 0.1037, 0.4845], ["Y", 0.017, 0.9448, 0.7025], ["O", 0.166, 0.5262, 0.8253], ["Si", 0.219, 0.1884, 0.8637], ["Si", 0.7777, 0.014, 0.4775], ["Si", 0.773, 0.0866, 0.9012], ["O", 0.6967, 0.3929, 0.5129], ["O", 0.944, 0.2915, 0.7673], ["Si", 0.579, 0.9853, 0.7714], ["O", 0.297, 0.4029, 0.5982], ["O", 0.5064, 0.6387, 0.7796], ["O", 0.391, 0.7772, 0.5281], ["O", 0.16, 0.987, 0.6563], ["O", 0.9156, 0.7928, 0.9012], ["O", 0.9342, 0.9525, 0.6402], ["Si", 0.9671, 0.2594, 0.717], ["Y", 0.0465, 0.086, 0.6138], ["O", 0.3332, 0.3077, 0.9775], ["O", 0.9657, 0.5905, 0.7578], ["O", 0.4957, 0.0561, 0.7973], ["O", 0.8916, 0.3851, 0.5507], ["Si", 0.8085, 0.4245, 0.6759], ["O", 0.7934, 0.4061, 0.6248], ["Y", 0.3919, 0.5985, 0.5415], ["O", 0.4627, 0.9585, 0.485], ["O", 0.1286, 0.7394, 0.5319], ["Si", 0.799, 0.9378, 0.6362], ["O", 0.0559, 0.9294, 0.4941], ["O", 0.7566, 0.9489, 0.5899], ["Y", 0.1498, 0.3678, 0.5676], ["O", 0.7046, 0.7562, 0.552], ["O", 0.3503, 0.8682, 0.9806], ["Y", 0.6238, 0.4904, 0.7549], ["O", 0.8007, 0.1392, 0.7927], ["O", 0.141, 0.1803, 0.5678], ["Y", 0.1062, 0.35, 0.8097], ["Si", 0.6222, 0.0359, 0.6841], ["Si", 0.0386, 0.8485, 0.5326], ["O", 0.2032, 0.5266, 0.5352], ["O", 0.0929, 0.6449, 0.8896], ["Si", 0.8087, 0.276, 0.7869], ["Si", 0.5767, 0.4522, 0.5232], ["Si", 0.8248, 0.4476, 0.5147], ["O", 0.2824, 0.2398, 0.4999], ["O", 0.7432, 0.0406, 0.6617], ["O", 0.5474, 0.7927, 0.8358], ["O", 0.3378, 0.5714, 0.945], ["O", 0.2886, 0.0862, 0.955], ["O", 0.7587, 0.8133, 0.6522], ["Y", 0.2564, 0.8121, 0.5892], ["O", 0.5712, 0.526, 0.5634], ["O", 0.4531, 0.4749, 0.6474], ["Si", 0.0518, 0.6622, 0.7306], ["O", 0.7264, 0.215, 0.8913], ["O", 0.7153, 0.9356, 0.789], ["O", 0.948, 0.6138, 0.8333], ["Si", 0.7862, 0.8429, 0.7553], ["O", 0.0876, 0.9293, 0.5685], ["Si", 0.9083, 0.3646, 0.6], ["Si", 0.8015, 0.7551, 0.9283], ["Si", 0.809, 0.0199, 0.8158], ["O", 0.6797, 0.4606, 0.6877], ["Y", 0.9055, 0.3186, 0.9048], ["Si", 0.1659, 0.4365, 0.7108], ["Y", 0.036, 0.0144, 0.8711], ["Si", 0.2775, 0.9417, 0.6768], ["O", 0.1656, 0.6867, 0.6258], ["O", 0.9414, 0.2353, 0.6077], ["O", 0.5477, 0.1381, 0.6664], ["O", 0.1202, 0.2247, 0.9653], ["O", 0.2113, 0.4228, 0.7559], ["O", 0.7007, 0.7728, 0.7262], ["Si", 0.422, 0.1697, 0.6839], ["O", 0.8564, 0.3043, 0.6929], ["Y", 0.1918, 0.0725, 0.5214]]}, "structure_after_r2scan": {"lattice_angstrom": [[11.771, 0.0, 0.0], [0.0, 11.771, 0.0], [0.0, 0.0, 33.405]], "sites_fractional": [["Al", 0.9868, 0.0149, 0.4622], ["In", 0.2123, 0.2241, 0.4356], ["Al", 0.9657, 0.4855, 0.4461], ["In", 0.2737, 0.748, 0.4385], ["Al", 0.5135, 0.0762, 0.4611], ["In", 0.76, 0.2428, 0.4344], ["Al", 0.4757, 0.4811, 0.441], ["In", 0.7657, 0.7816, 0.424], ["As", 0.0975, 0.3799, 0.3994], ["As", 0.3844, 0.1231, 0.3996], ["As", 0.1148, 0.873, 0.4036], ["As", 0.4009, 0.6237, 0.3943], ["As", 0.6114, 0.3712, 0.3985], ["As", 0.9014, 0.1202, 0.3949], ["As", 0.5937, 0.8864, 0.3982], ["As", 0.8892, 0.6225, 0.3964], ["Al", 0.9984, 0.2518, 0.3513], ["In", 0.2487, 0.9937, 0.3551], ["Al", 0.0104, 0.7528, 0.3536], ["In", 0.2475, 0.4999, 0.3545], ["Al", 0.4947, 0.2463, 0.3533], ["In", 0.748, 0.0011, 0.3538], ["Al", 0.5071, 0.7544, 0.3508], ["In", 0.7466, 0.4978, 0.3529], ["As", 0.1142, 0.125, 0.3083], ["As", 0.3858, 0.375, 0.3083], ["As", 0.1142, 0.625, 0.3083], ["As", 0.3858, 0.875, 0.3083], ["As", 0.6142, 0.125, 0.3083], ["As", 0.8858, 0.375, 0.3083], ["As", 0.6142, 0.625, 0.3083], ["As", 0.8858, 0.875, 0.3083], ["Al", 0.0, 0.0, 0.2643], ["In", 0.25, 0.25, 0.2643], ["Al", 0.0, 0.5, 0.2643], ["In", 0.25, 0.75, 0.2643], ["Al", 0.5, 0.0, 0.2643], ["In", 0.75, 0.25, 0.2643], ["Al", 0.5, 0.5, 0.2643], ["In", 0.75, 0.75, 0.2643], ["As", 0.1142, 0.375, 0.2202], ["As", 0.3858, 0.125, 0.2202], ["As", 0.1142, 0.875, 0.2202], ["As", 0.3858, 0.625, 0.2202], ["As", 0.6142, 0.375, 0.2202], ["As", 0.8858, 0.125, 0.2202], ["As", 0.6142, 0.875, 0.2202], ["As", 0.8858, 0.625, 0.2202], ["Al", 0.0, 0.25, 0.1762], ["In", 0.25, 0.0, 0.1762], ["Al", 0.0, 0.75, 0.1762], ["In", 0.25, 0.5, 0.1762], ["Al", 0.5, 0.25, 0.1762], ["In", 0.75, 0.0, 0.1762], ["Al", 0.5, 0.75, 0.1762], ["In", 0.75, 0.5, 0.1762], ["As", 0.1142, 0.125, 0.1321], ["As", 0.3858, 0.375, 0.1321], ["As", 0.1142, 0.625, 0.1321], ["As", 0.3858, 0.875, 0.1321], ["As", 0.6142, 0.125, 0.1321], ["As", 0.8858, 0.375, 0.1321], ["As", 0.6142, 0.625, 0.1321], ["As", 0.8858, 0.875, 0.1321], ["Al", 0.992, 0.0075, 0.0872], ["In", 0.2516, 0.2514, 0.0882], ["Al", 0.9995, 0.504, 0.0886], ["In", 0.2363, 0.756, 0.0875], ["Al", 0.5045, 0.9997, 0.0895], ["In", 0.7402, 0.256, 0.0832], ["Al", 0.5028, 0.5002, 0.0869], ["In", 0.7441, 0.7494, 0.0864], ["As", 0.1227, 0.3891, 0.045], ["As", 0.4001, 0.1309, 0.0468], ["As", 0.0906, 0.8778, 0.0417], ["As", 0.3789, 0.6291, 0.0485], ["As", 0.611, 0.3881, 0.0364], ["As", 0.8845, 0.1285, 0.0383], ["As", 0.6048, 0.8762, 0.0423], ["As", 0.877, 0.6136, 0.0435], ["Al", 0.0132, 0.2693, 0.0003], ["In", 0.2644, 0.9888, 0.0133], ["Al", 0.9515, 0.7564, 0.9979], ["In", 0.2729, 0.4928, 0.998], ["Al", 0.4716, 0.2686, 0.9938], ["In", 0.7528, 0.98, 0.9968], ["Al", 0.456, 0.773, 0.0017], ["In", 0.7959, 0.482, 0.9845], ["O", 0.5282, 0.8888, 0.5565], ["O", 0.5021, 0.838, 0.7626], ["O", 0.3226, 0.8226, 0.6559], ["O", 0.5225, 0.6857, 0.9685], ["O", 0.3504, 0.2318, 0.655], ["O", 0.2458, 0.6258, 0.4814], ["Y", 0.4229, 0.2099, 0.7945], ["Si", 0.4206, 0.8866, 0.5251], ["O", 0.729, 0.9973, 0.8612], ["O", 0.2466, 0.2309, 0.8267], ["O", 0.9006, 0.7739, 0.5291], ["Si", 0.6241, 0.7637, 0.6821], ["O", 0.3042, 0.644, 0.7245], ["O", 0.9857, 0.7205, 0.7], ["O", 0.8465, 0.9201, 0.4526], ["O", 0.6019, 0.3728, 0.8797], ["O", 0.0887, 0.5315, 0.7065], ["O", 0.9828, 0.1013, 0.7074], ["Si", 0.4653, 0.7405, 0.7943], ["O", 0.2528, 0.4199, 0.6816], ["O", 0.8935, 0.0846, 0.9087], ["Si", 0.6641, 0.8726, 0.5545], ["O", 0.1096, 0.1043, 0.4643], ["O", 0.3191, 0.0332, 0.6912], ["O", 0.1197, 0.6938, 0.7631], ["O", 0.0464, 0.7109, 0.9624], ["O", 0.6808, 0.773, 0.9024], ["Si", 0.6655, 0.2726, 0.8552], ["O", 0.7437, 0.3772, 0.9372], ["O", 0.8707, 0.6406, 0.5934], ["Si", 0.5476, 0.7641, 0.8847], ["O", 0.4411, 0.3952, 0.7827], ["O", 0.8607, 0.3992, 0.4707], ["O", 0.8194, 0.7325, 0.7898], ["O", 0.544, 0.4761, 0.9467], ["O", 0.0042, 0.416, 0.6092], ["O", 0.5816, 0.2162, 0.8257], ["O", 0.4942, 0.638, 0.8943], ["O", 0.7051, 0.9358, 0.5141], ["Si", 0.8489, 0.5985, 0.7965], ["Si", 0.2439, 0.7435, 0.7499], ["Y", 0.9876, 0.5931, 0.6413], ["Y", 0.3305, 0.629, 0.6569], ["O", 0.5311, 0.5287, 0.4873], ["O", 0.7371, 0.5254, 0.7943], ["O", 0.058, 0.1839, 0.8609], ["O", 0.8054, 0.6148, 0.9423], ["Si", 0.3289, 0.3629, 0.6454], ["O", 0.3707, 0.3853, 0.4562], ["Si", 0.6085, 0.3669, 0.9285], ["Y", 0.3171, 0.5198, 0.7861], ["Si", 0.0415, 0.737, 0.9152], ["O", 0.2433, 0.2415, 0.9057], ["O", 0.5513, 0.6566, 0.6665], ["Si", 0.137, 0.5984, 0.5093], ["Si", 0.8215, 0.6772, 0.5513], ["O", 0.4937, 0.2103, 0.4806], ["O", 0.0642, 0.3058, 0.7037], ["O", 0.7021, 0.3039, 0.759], ["O", 0.6953, 0.016, 0.941], ["Y", 0.6018, 0.5089, 0.6312], ["O", 0.55, 0.2584, 0.9502], ["O", 0.5482, 0.8787, 0.6804], ["O", 0.8696, 0.5065, 0.6802], ["O", 0.7915, 0.3001, 0.8327], ["O", 0.4049, 0.2018, 0.7316], ["O", 0.3036, 0.9184, 0.5493], ["Si", 0.2442, 0.2073, 0.9531], ["O", 0.2133, 0.0354, 0.8731], ["Y", 0.3052, 0.9163, 0.918], ["O", 0.0283, 0.5574, 0.4848], ["O", 0.6686, 0.0827, 0.4589], ["O", 0.8058, 0.5661, 0.5217], ["Si", 0.3953, 0.2963, 0.4928], ["Si", 0.0394, 0.5361, 0.8567], ["O", 0.8287, 0.8192, 0.972], ["Si", 0.47, 0.5902, 0.9392], ["O", 0.3514, 0.6759, 0.591], ["O", 0.3201, 0.7492, 0.7921], ["O", 0.9336, 0.3542, 0.9689], ["O", 0.4662, 0.862, 0.9016], ["O", 0.6046, 0.024, 0.7349], ["O", 0.9168, 0.9524, 0.8227], ["O", 0.1235, 0.8444, 0.9039], ["O", 0.8432, 0.8983, 0.7352], ["O", 0.4482, 0.3695, 0.5304], ["O", 0.0017, 0.4073, 0.87], ["O", 0.2143, 0.8615, 0.725], ["O", 0.8764, 0.0902, 0.4917], ["Y", 0.9916, 0.9138, 0.7018], ["O", 0.145, 0.5039, 0.8267], ["Si", 0.197, 0.1707, 0.8671], ["Si", 0.7709, 0.0085, 0.481], ["Si", 0.7558, 0.0652, 0.9026], ["O", 0.6807, 0.3787, 0.5164], ["O", 0.9287, 0.261, 0.7666], ["Si", 0.558, 0.9595, 0.7743], ["O", 0.2635, 0.3706, 0.6042], ["O", 0.487, 0.6126, 0.7803], ["O", 0.4095, 0.7642, 0.504], ["O", 0.1421, 0.9465, 0.6547], ["O", 0.9118, 0.7822, 0.9024], ["O", 0.9087, 0.9297, 0.6418], ["Si", 0.9537, 0.2303, 0.7165], ["Y", 0.0259, 0.0586, 0.612], ["O", 0.3273, 0.2979, 0.9776], ["O", 0.9384, 0.5641, 0.7609], ["O", 0.4782, 0.0301, 0.8017], ["O", 0.8788, 0.3634, 0.5503], ["Si", 0.7915, 0.3983, 0.676], ["O", 0.7775, 0.3807, 0.6247], ["Y", 0.3796, 0.6035, 0.5362], ["O", 0.4319, 0.9872, 0.4914], ["O", 0.1137, 0.7188, 0.5348], ["Si", 0.7737, 0.9141, 0.6371], ["O", 0.0549, 0.9181, 0.4976], ["O", 0.732, 0.9314, 0.5911], ["Y", 0.1341, 0.3398, 0.566], ["O", 0.6966, 0.7386, 0.5529], ["O", 0.3491, 0.8592, 0.9817], ["Y", 0.605, 0.459, 0.7576], ["O", 0.783, 0.1102, 0.7925], ["O", 0.1332, 0.148, 0.5683], ["Y", 0.0833, 0.3276, 0.8119], ["Si", 0.5969, 0.007, 0.6871], ["Si", 0.0257, 0.8295, 0.5331], ["O", 0.1893, 0.5055, 0.5393], ["O", 0.0783, 0.6232, 0.8914], ["Si", 0.7938, 0.2463, 0.7862], ["Si", 0.5644, 0.4471, 0.5255], ["Si", 0.8101, 0.4298, 0.5156], ["O", 0.2726, 0.2376, 0.5025], ["O", 0.717, 0.0132, 0.6643], ["O", 0.5319, 0.7695, 0.8355], ["O", 0.337, 0.5608, 0.9466], ["O", 0.2871, 0.0754, 0.9558], ["O", 0.7325, 0.7888, 0.6525], ["Y", 0.2166, 0.8044, 0.5991], ["O", 0.5618, 0.5219, 0.5655], ["O", 0.4336, 0.4534, 0.6447], ["Si", 0.0271, 0.6311, 0.7331], ["O", 0.7196, 0.1971, 0.8926], ["O", 0.6935, 0.9091, 0.791], ["O", 0.9267, 0.5909, 0.8365], ["Si", 0.7623, 0.8139, 0.7575], ["O", 0.0574, 0.8993, 0.5735], ["Si", 0.8922, 0.3386, 0.5994], ["Si", 0.7953, 0.7435, 0.9287], ["Si", 0.7888, 0.9938, 0.8174], ["O", 0.6616, 0.4296, 0.6884], ["Y", 0.8999, 0.2917, 0.9079], ["Si", 0.1491, 0.4089, 0.7134], ["Y", 0.0194, 0.9858, 0.8737], ["Si", 0.2568, 0.9172, 0.681], ["O", 0.1569, 0.6619, 0.6343], ["O", 0.9226, 0.2079, 0.6059], ["O", 0.5171, 0.1039, 0.6691], ["O", 0.116, 0.2073, 0.9701], ["O", 0.1901, 0.3954, 0.7591], ["O", 0.6783, 0.7446, 0.7273], ["Si", 0.3982, 0.1462, 0.689], ["O", 0.8451, 0.2802, 0.6925], ["Y", 0.2031, 0.0578, 0.5201]]}, "definitions": "The barrier for holes is the channel's valence edge less the insulator's, and that for electrons is the insulator's conduction edge less the channel's. By our own rule, the glass's valence edge passes over one filled level for every 20 anions, which in oxides usually puts it 0.2 to 0.7 eV under the highest, and with nitrogen can put it further. Its conduction edge passes over up to as many empty levels that are spread over fewer than ten atoms.", "run_times": ["r²SCAN and HSE06 on the channel's crystal in our DFT code (8 atoms): 322 s on 16 vCPUs (Intel Xeon).", "melt, quench and vibrations of the glass with PET-MAD, 6 runs (114 atoms): 1,018 to 1,078 s each on 4 vCPUs (Intel Xeon).", "r²SCAN relaxation of the glass in our DFT code, 6 runs (114 atoms): 362 to 572 s each on 16 vCPUs (AMD EPYC, Intel Xeon).", "levels of the glass in our DFT code, once with HSE06 and twice with dielectric-dependent PBE0, 6 runs (114 atoms): 192 to 746 s each on 16 vCPUs (AMD EPYC, Intel Xeon).", "melt and quench of the insulator on the channel with PET-MAD, 10 runs (251 atoms): 737 to 5,309 s each on 16 vCPUs (AMD EPYC, Intel Xeon).", "r²SCAN relaxation of the stack in our DFT code, 10 runs (251 atoms): 177 to 470 s each on 16 vCPUs (AMD EPYC, Intel Xeon)."]}